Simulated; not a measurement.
{"formula": "Fe2HfF8", "space_group": "I-42m", "property": "band gap and magnetic moments under pressure", "method": {"name": "r²SCAN+U (U = 2.5 eV on Fe), from cells of slightly less and more volume with the shape and atoms relaxed, at 0 K", "program": "dft", "known_error": "In our tests of r²SCAN on nine mostly stiff crystals without moments, the gap's dE/d ln V was on average 1.0 eV from the measured one and its dE/dP 7 meV per GPa, though a soft crystal's error per GPa can be many times that, and those tests say nothing of a magnet's slopes."}, "notes": ["The slopes leave out spin–orbit coupling, which can change them.", "The remaining notes are on the crystal's structure and ground state.", "In our tests on five chlorides and bromides, the gap in r²SCAN with a U was up to 1.5 eV too narrow. We have tested no fluoride, whose gap may be several eV too narrow.", "r²SCAN+U can choose the wrong magnetic order, or give one to a crystal that really has none."], "caution": "Some of these results are doubtful; see the notes after them.", "structure": {"cell": {"a": 4.954, "c": 10.591}, "sites": [["Fe", "4e", 0, 0, 0.3236], ["Hf", "2a", 0, 0, 0], ["F", "8i", 0.186, 0.186, 0.1694], ["F", "8i", 0.2294, 0.2294, 0.4363]], "relaxed_in": "r²SCAN+U (U = 2.5 eV on Fe)", "starting_structure": "a calculated one from the Open Quantum Materials Database"}, "values": {"gap_slope_with_pressure_meV_per_GPa": -2.6, "gap_slope_with_log_volume_eV": 0.32, "least_direct_gap_slope_with_log_volume_eV": 0.32, "log_moment_slope_with_log_volume": 0.03, "hydrostatic_bulk_modulus_GPa": 121}, "ground_state": {"method": "r²SCAN+U", "program": "dft", "energy_above_hull_meV_per_atom": 9, "band_gap_eV": 3.37, "band_gap_with_spin_orbit_eV": 3.36, "magnetic_order": "antiferromagnetic"}, "notes_on_the_results": {"notes": ["With 2% less and more volume (steps of 0.02 in ln V), and the shape and atoms relaxed, in the same magnetic order, the pressure changes by +2.54 and −2.30 GPa, which is a bulk modulus of 121 GPa. Each 1% of volume changes a by 0.40% and c by 0.20%.", "The r²SCAN+U gap changes by −7 meV when squeezed and by +6 meV when stretched, so dE/d ln V is 0.32 eV and dE/dP is −2.6 meV per GPa.", "The gap stays direct, so the least direct gap has nearly the same slope.", "The integral of the spin density's size, which is 0.72 μB per atom, changes by −0.07% when squeezed and by +0.06% when stretched, so d ln m/d ln V is 0.03.", "A slope of under 1 eV in the volume is within the method's error, so even its sign is unsure.", "The remaining notes are on the crystal's structure and ground state.", "The crystal's relaxation began in space group I-4 with 11 atoms in the primitive cell, and ended within 0.03 Å of the higher symmetry of space group I-42m."]}, "run_times": {"this_property": ["r²SCAN+U relaxation in a fixed cell, 6 runs (11 atoms, 288 k-points, spin-polarised): from 17 s (1 step) to 42 s (5 steps) on 16 vCPUs (AMD EPYC), summing to 2.8 min.", "r²SCAN+U single point with band energies, 3 runs (11 atoms, 288 k-points, spin-polarised): from 15 s to 17 s (both of those: bands at 32 k-points) on 16 vCPUs (AMD EPYC), summing to 48 s.", "Together these used 58 vCPU-minutes."]}}